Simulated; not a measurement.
{"formula": "NdMoO4Br", "space_group": "P-1", "property": "point defect", "of": {"defect": "Mo on Nd's site", "site": ["Nd", "2i", 0.1032, 0.3577, 0.2319]}, "method": {"name": "DD-RSH-CAM supercell at one k-point, with the atoms held where r²SCAN left them after a search in PBEsol, and corrected for its size", "program": "VASP 6.6.1, with our DFT code for the band gap and the permittivities, and pydefect 0.10.1 for the correction"}, "notes": ["Each charge's spin was chosen at a k-point that splits degenerate levels, and in PBEsol unless another came close there, so a higher one may be the true one. Only the nearest neighbours are listed, so longer bonds may be left out.", "The remaining notes are on the crystal's structure and ground state.", "Nd is calculated as trivalent, with its 4f electrons held in the core, so their moment and levels are left out. Its PAW file is pslibrary's, regenerated with an added f projector that was set by agreement with VASP.", "The gap in r²SCAN is usually too narrow, but the 4f levels that are left out, above all Pr's and Tb's, can really lie inside a wide gap, and make the real one narrower still."], "caution": "Some of these results are doubtful; see the notes after them.", "structure": {"cell": {"a": 6.975, "b": 7.435, "c": 11.295, "alpha": 106.49, "beta": 106.85, "gamma": 92.25}, "sites": [["Nd", "2i", 0.1032, 0.3577, 0.2319], ["Nd", "2i", 0.1428, 0.1256, 0.731], ["Mo", "2i", 0.2343, 0.8191, 0.1341], ["Mo", "2i", 0.2745, 0.5895, 0.6314], ["O", "2i", 0.109, 0.021, 0.1794], ["O", "2i", 0.1246, 0.6628, 0.1994], ["O", "2i", 0.1635, 0.7932, 0.6972], ["O", "2i", 0.1761, 0.7326, 0.9652], ["O", "2i", 0.1815, 0.509, 0.4612], ["O", "2i", 0.19, 0.4295, 0.7025], ["O", "2i", 0.4629, 0.3683, 0.3218], ["O", "2i", 0.4957, 0.8685, 0.2066], ["Br", "2i", 0.2449, 0.0338, 0.4827], ["Br", "2i", 0.3056, 0.288, 0.0196]], "relaxed_in": "r²SCAN", "starting_structure": "a calculated one from the Materials Project"}, "values": {"host_band_gap_eV": 4.31, "stable_charges": null, "transition_levels": [{"charges": "+3/+2", "above_valence_band_eV": null, "below_conduction_band_eV": null}, {"charges": "+2/+1", "above_valence_band_eV": null, "below_conduction_band_eV": null}, {"charges": "+1/0", "above_valence_band_eV": null, "below_conduction_band_eV": null}, {"charges": "0/-1", "above_valence_band_eV": null, "below_conduction_band_eV": null}, {"charges": "-1/-2", "above_valence_band_eV": null, "below_conduction_band_eV": null}]}, "ground_state": {"method": "r²SCAN", "program": "our DFT code", "energy_above_hull_meV_per_atom": 0, "magnetic_order_without_4f_moments": "none"}, "notes_on_the_results": {"notes": ["Charges from +3 to −3 were calculated, in a supercell of 56 atoms whose images lie 10.0 Å apart. There, at one mean-value k-point, away from Γ, VASP relaxed 33 defect structures with PBEsol, and then, with r²SCAN, the best at each charge that the defect held. A relaxation stops, often at its first step in the second functional, once it is predicted to gain under 4 meV more in the first or 8 meV in the second, and that gain is counted. One that runs out of steps may have up to 50 meV left. The size correction (after Kumagai and Oba) uses a static permittivity of 8.5 to 10.4 by axis. Of two sites it is on the one that is lowest at a charge of +3, by 0.59 eV in PBEsol. Its other charges were started only there, and on another site its levels may differ.", "VASP then ran DD-RSH-CAM on seven of the defect's structures and on the perfect cell, with the atoms held. Those are the states that were stable in r²SCAN or might become so, with any other spin that lay lowest in PBEsol but that neither of the two could hold, and the hybrid hasn't tested any other charge. The valence-band top is the perfect cell's highest level, moved by r²SCAN's step from its k-point to the true top, and the gap of 4.3 eV is DD-RSH-CAM's by our DFT code. The 4f electrons of Nd are held in the core, so any band edge, level or trapping that they would bring is left out. DD-RSH-CAM's share of exact exchange falls from 100% at short range to 27% at long range, which is the inverse of the crystal's electronic permittivity, and is half way between at 0.4 Å. Where a band edge is made of d levels whose shell isn't full, DD-RSH-CAM's gap can be far too wide: by 1 to 3 eV in the monoxides from MnO to NiO (Liu et al., 2020, J. Phys.: Condens. Matter 32, 015502). In our tests it is 0.7 eV too wide in TiO₂, whose shell is empty, and in LiCoO₂, whose cobalt has no moment, it is 6.5 eV where HSE06 gives 4.2.", "As the Fermi level rises through the gap, the defect's charge seems to go from +3 to +2, then +1, then 0, then −1, then −2. (+3/+2) isn't settled, and came out 0.09 eV above the valence-band top and 4.21 eV below the conduction-band bottom. (+2/+1) isn't settled, and came out 1.11 eV above the valence-band top and 3.20 eV below the conduction-band bottom. (+1/0) isn't settled, and came out 1.25 eV above the valence-band top and 3.05 eV below the conduction-band bottom. (0/−1) isn't settled, and came out 2.98 eV above the valence-band top and 1.33 eV below the conduction-band bottom. (−1/−2) isn't settled, and came out 3.47 eV above the valence-band top and 0.84 eV below the conduction-band bottom.", "Counting from the valence-band top, the study from r²SCAN's energies, in HSE06's gap of 3.1 eV, has (+3/+2) at 0.07 eV; (+2/+1) at 0.89 eV; (+1/0) at 1.17 eV; (0/−1) at 2.67 eV; (−1/−2) at 3.04 eV. That puts (+3/+2) 3.00 eV, (+2/+1) 2.18 eV, (+1/0) 1.90 eV, (0/−1) 0.39 eV and (−1/−2) 0.02 eV below HSE06's conduction-band bottom. Not all of that study's levels are settled.", "At a charge of +3, it has 5 O at 1.77 to 1.98 Å and 1 Br at 2.75 Å, where Nd had 7 O at 2.39 to 2.78 Å and 1 Br at 3.05 Å (of which 2 O are now 3.25 to 3.52 Å away), and lies 0.5 Å off the site, and one Br atom has moved 1.2 Å towards the defect's site. At a charge of +2, with one unpaired electron and 82% of the atoms' spin on one Mo, it has 5 O at 1.79 to 2.06 Å and 1 Br at 2.75 Å, where Nd had 7 O at 2.39 to 2.78 Å and 1 Br at 3.05 Å (of which 2 O are now 3.19 to 3.46 Å away), and lies 0.4 Å off the site, and one Br atom has moved 1.1 Å towards the defect's site. At a charge of +1, with two unpaired electrons and 88% of the atoms' spin on one Mo, it has 5 O at 1.97 to 2.15 Å and 1 Br at 2.69 Å, where Nd had 7 O at 2.39 to 2.78 Å and 1 Br at 3.05 Å (of which 2 O are now 3.17 to 3.44 Å away), and lies 0.4 Å off the site, and one Br atom has moved 0.8 Å towards the defect's site. At a charge of 0, with three unpaired electrons and 88% of the atoms' spin on one Mo, it has 5 O at 2.06 to 2.23 Å and 1 Br at 2.63 Å, where Nd had 7 O at 2.39 to 2.78 Å and 1 Br at 3.05 Å (of which 2 O are now 3.22 to 3.54 Å away), and lies 0.5 Å off the site. At a charge of −1, with four unpaired electrons and 66% of the atoms' spin on one Mo, it has 5 O at 2.05 to 2.24 Å and 1 Br at 2.61 Å, where Nd had 7 O at 2.39 to 2.78 Å and 1 Br at 3.05 Å (of which 2 O are now 3.28 to 3.52 Å away), and lies 0.5 Å off the site.", "At a charge of +3, DD-RSH-CAM leaves a force of 3.0 eV/Å, net of any in the perfect cell, on an atom, so that state might gain up to some tenths of an eV by relaxing.", "At a charge of +1 at least one starting structure didn't settle, or rearranged the whole cell, and is left out. Where Mo has a partly filled d or f shell, its levels are less sure, since its structures and spins come from semilocal functionals, and a hybrid too can misplace such a shell. At a charge of −2 the host's own atoms have taken moments in the hybrid, which the runs without spin lack. That can make it far too stable, so these levels and energies can't be trusted. That near the valence-band top, and at so high a charge, (+3/+2) may not lie in the gap at all, given the error of the correction for the cell's size.", "Another form of this crystal is 2 meV per atom lower, so this one may be unstable to a distortion that this supercell can't hold."], "on_the_method": {"known_error": "This sort of defect wasn't checked systematically, but donors' levels deeper than 0.1 eV were 0.4 eV from measured ones on average, and anion vacancies' 0.2 eV."}}, "run_times": {"this_property": ["Our DFT code, r²SCAN DFPT permittivity and Born charges with their ground state (28 atoms, 36 k-points, 144-point k-mesh for the field's response in a reduced basis): 8.8 min on 16 vCPUs (AMD EPYC).", "Our DFT code, RPA@r²SCAN dielectric matrix at one q-point with its ground state (28 atoms, 2 k-points, 2,223 empty bands, 100 eV screening cutoff): 1.7 min on 16 vCPUs (AMD EPYC).", "Our DFT code, DD-RSH-CAM single point (28 atoms, 24 k-points): 8.1 min on 32 vCPUs (Intel Xeon).", "Our DFT code, DD-RSH-CAM's screened stand-in single point with band energies (28 atoms, 24 k-points, bands at 3 k-points): 11 min on 32 vCPUs (Intel Xeon).", "Our DFT code, r²SCAN single point (28 atoms, 24 k-points): 8 s on 16 vCPUs (AMD EPYC).", "Our DFT code, HSE06 single point with band energies (28 atoms, 24 k-points, bands at 3 k-points): 5.3 min on 32 vCPUs (Intel Xeon).", "Our DFT code, r²SCAN single point with band energies (28 atoms, 48 k-points, bands at 4 k-points): 14 s on 16 vCPUs (AMD EPYC).", "Our DFT code, r²SCAN DFPT Γ-point phonons, permittivity and Born charges with their ground state (28 atoms, 36 k-points, 144-point k-mesh for the field's response in a reduced basis): 98 min on 16 vCPUs (AMD EPYC).", "pydefect, finite-size charge corrections, 43 runs: 2 to 3 s each on 4 vCPUs, summing to 96 s.", "Its runs, timed or not, include those on the perfect crystal, and the semilocal search for the defect's structures."]}}